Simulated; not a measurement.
{"formula": "Ce3SiN5", "space_group": "I4/mcm", "property": "orbital make-up of the electronic states", "method": {"name": "r²SCAN, with Löwdin's projections of the states", "program": "our DFT code", "known_error": "In our tests on 61 crystals, our DFT code and VASP agreed within 0.05 eV on a centre and 1 point on a share nine times in ten, but another choice of orbitals often changes a share by 10 to 60% of itself, and typically moves a centre by 0.1 eV, or by 0.3 for an early metal's d and 0.7 for a metal's p."}, "notes": ["Our DFT code projects the states on free atoms' orbitals, made orthogonal by Löwdin's method, and our own script averages over energy, so counts and shares are approximate.", "A shell's centre is the mean energy of the middle 80% of its filled states, over all its element's atoms, and its marks are the means around their 10% and 90% points. Its count includes its share of the bonds, so a formally empty shell has one too.", "What a shell has below the lowest energy that is counted, as in the 2s bands of N, O and F, is left out, so its count can be short.", "Energies are from the Fermi level, and states are counted down to −12 eV. A shell may have gaps between its marks, so its centre is a mean and needn't be a level. Weight in a distant band can pull a mark far out, and the centre too.", "Densities of states are of both spins, and are converged to about 5%, except beside narrow peaks and in dips. Those at the Fermi level are averaged over about 0.1 eV, so beside a steep edge they take in its tail.", "Most metals' empty p shells aren't projected on, so their neighbours' counts and shares take in part of that weight.", "The d shell of Ce is wide enough to take in part of the neighbours' states, so its weight in the filled states and at the Fermi level can be too high.", "These states are calculated without spin–orbit coupling, which would split Ce 4f.", "The remaining notes are on the crystal's structure and ground state.", "r²SCAN leaves the 4f electron of trivalent Ce at the Fermi level, which can make an insulator a metal. A partly filled 4f shell has several states in r²SCAN, and a calculation can end in one that is up to 0.1 eV per atom above the lowest.", "r²SCAN can give a metal moments that are too large, or that the real one lacks, and can choose the wrong order."], "caution": "The crystal's structure or ground state is in some doubt; see the notes after the results.", "values": {"filled_shells": {"Ce 5d": {"electrons_per_atom": 1.5, "centre_eV": -3.72, "lower_mark_eV": -5.6, "upper_mark_eV": -2.1}, "Ce 4f": {"electrons_per_atom": 1.0, "centre_eV": -1.61, "lower_mark_eV": -3.7, "upper_mark_eV": -0.1}, "Si 3p": {"electrons_per_atom": 1.0, "centre_eV": -5.0, "lower_mark_eV": -5.6, "upper_mark_eV": -3.8}, "N 2p": {"electrons_per_atom": 4.0, "centre_eV": -3.28, "lower_mark_eV": -5.5, "upper_mark_eV": -1.7}}, "states_at_the_fermi_level_per_eV_per_atom": 0.44, "mean_states_per_eV_per_atom_in_ranges_from_the_fermi_level": {"−1.5 to 0 eV": 0.17, "−0.3 to 0 eV": 0.37, "0 to 0.3 eV": 1.81, "0 to 1.5 eV": 2.31}, "shares_at_the_fermi_level_percent": {"Ce 4f": 94, "Ce 5d": 4, "N 2p": 1}, "states_at_the_fermi_level_per_eV_per_atom_of_its_element": {"Ce 5d": 0.054, "Ce 4f": 1.24, "Si 3p": 0.004, "N 2p": 0.007}}, "structure": {"cell": {"a": 6.605, "c": 10.964}, "sites": [["Ce", "4a", 0, 0, 0.25], ["Ce", "8h", 0.1804, 0.6804, 0], ["Si", "4b", 0, 0.5, 0.25], ["N", "4c", 0, 0, 0], ["N", "16l", 0.1425, 0.6425, 0.3527]], "relaxed_in": "r²SCAN", "starting_structure": "a calculated one from the Alexandria database"}, "ground_state": {"method": "r²SCAN", "program": "our DFT code", "energy_above_hull_meV_per_atom": 0, "magnetic_order": "ferromagnetic", "kind_of_order_is_decided_in_this_method": false}, "notes_on_the_results": {"notes": ["Within 1.5 eV of the Fermi level the density of states, per eV and atom and averaged over about 0.1 eV, is highest (4.37) at +0.35 eV. It stays above half of that from +0.18 to +1.03 eV. Unaveraged, it is under 0.002, as in a gap or a very light band, from about −1.13 to −0.23 eV.", "The remaining notes are on the crystal's structure and ground state.", "The magnetic order is undecided, since the lowest states are too close to rank with confidence."]}, "run_times": {"this_property": ["Our DFT code, r²SCAN single point with density of states, 2 runs (18 atoms, 12×12×12 k-mesh for the density of states, spin-polarised): 75 s (7×7×7 k-mesh) and 14 min (10×10×10 k-mesh) on 16 vCPUs."]}}